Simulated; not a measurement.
{"material": "A free film of tetragonal (P4₂/nmc) Hf0.5Zr0.5O2 with (101) faces, 6 layers of cations thick, at its crystal's own lattice, bare, doped with 1 × (1 Ge for Hf) in the cell", "series": ["A free film of a compound in the phase tetragonal (P4₂/nmc) with (101) faces, 6 layers of cations thick, at its crystal's own lattice, bare, doped with 1 × (1 Ge for the host's cation) in the cell. What changes is the compound.", "A free film of Hf0.5Zr0.5O2, 6 layers of cations thick, with 4 in each, at its crystal's own lattice, doped with 1 × (1 Ge for Hf) in the cell. What changes is the phase and its face.", "A free film of tetragonal (P4₂/nmc) Hf0.5Zr0.5O2 with (101) faces, 6 layers of cations thick, at its crystal's own lattice, bare, doped with 1 × (a dopant's neutral group) in the cell. What changes is the dopant.", "A free film of tetragonal (P4₂/nmc) Hf0.5Zr0.5O2 with (101) faces, 6 layers of cations thick, at its crystal's own lattice, with both faces ended alike, doped with 1 × (1 Ge for Hf) in the cell. What changes is the ending."], "method": "Plane-wave PAW DFT in VASP 6.6.1, with static nuclei and a 600 eV cutoff, on a neutral periodic film of Zr12Hf11GeO48 with 14 Å of vacuum and a dipole correction. It was cut from the crystal's r²SCAN+rVV10 structure (indexed on a cell of 3.580, 3.580 and 5.181 Å at 90.0°, 90.0° and 90.0°), with a face of 7.159 × 7.243 Å at 60.4°. Hf and Zr fill alternate planes, which cross the film. Energies are on a 1×2 k-mesh that is shifted off Γ. Levels are on a 2×2 one with Γ, which can miss a band's edge, and so are HSE06's energies, as differences from r²SCAN+rVV10's. One-shot HSE06 is HSE06's energy and levels on r²SCAN+rVV10's orbitals, without self-consistency. There is no vibrational energy, substrate or electrode. The cell has 24 cation sites, 4 in each layer, so the dopants aren't dilute. At each depth the learned potential PET-MAD, with an electrostatic term of ours, searched their sites and surroundings, from the undoped film's r²SCAN+rVV10 structure. The dopants stay in the named layers of cations, or for an anion beside them, and anything that only balances their charge may lie about a layer further. The middle is only 2 layers under a face's, so it isn't the bulk. It is both central layers, which dopants may share, so the sign of the vacuum's step there can depend on which the search took. A dopant may also take a Zr's place, and that Zr then takes a nearby Hf's in its layer. r²SCAN+rVV10 relaxed the lowest few, with every atom free and steps from PET-MAD, and the other functionals' values are single points on the lowest that keeps the phase, or failing that the lowest. For the solution energy the undoped film takes up 1 cation of rutile GeO2 and gives off 1 cation of monoclinic HfO2. By our own mark, a doped film keeps its phase if the bonds of the half of its cations that lie furthest from the dopants are, as vectors, within 0.16 Å of the undoped film's on average.", "known_errors": ["r²SCAN+rVV10's segregation energies, against 4 estimated from annealed surfaces (Y in ZrO2 and Al2O3, Ca in MgO and Mg in Al2O3): 143% off on average (our mark is 50%), and 3 are too large in size; 4 of 4 have the right sign. This missed our marks. Their trends across dopants, and the solution energies, are unchecked.", "The crystals' ionisation energies in HSE06, one-shot or self-consistent, against 9 from photoemission on oxides and GaN: 7% off on average (our mark is 10%), and 3 are too large in size; the changes between them are 71% off (mark 50%), and 24 of 27 go the right way. This missed our marks.", "A search with twice the effort, from another seed, found a lower form, by over 0.05 eV a cell, in 3 of 35 of the dopants' depths that keep their phase. The largest gain was 1.05 eV a cell, or 70% of their mean solution energy.", "In PBEsol, Quantum ESPRESSO's energies for each area differ from VASP's by 1.1% on average, in 82 of our bare films.", "On average over the 306 of our bare Hf0.5Zr0.5O2 films that had both, one-shot HSE06 differs from self-consistent HSE06 by 0.2% in the energy for each area, +0.05 eV (+0.6%) in the ionisation energy and +0.13 eV (+2.4%) in the gap.", "A dopant's own empty level may be further off. One-shot gaps are wider than self-consistent ones by 10% in TiO2, 32% in CeO2, and within 5% of them in our other compounds that had both.", "A doped film often has several nearly tied forms, and which is lowest can change the vacuum's step by 1 eV, or as much as its whole size."], "thickness_at_the_crystal's_density_nm": 1.77, "segregation_energy_eV_per_Ge": {"about": "The film's energy with the dopants there, over that with them in its middle.", "in the top layer": {"r²SCAN+rVV10": 0.039, "r²SCAN": 0.041, "PBEsol": 0.052, "LDA": 0.037, "one-shot HSE06": 0.048, "methods_agree_on_the_sign": "yes"}, "in the second layer": {"r²SCAN+rVV10": 0.032, "r²SCAN": 0.004, "PBEsol": 0.01, "LDA": 0.069, "one-shot HSE06": -0.042, "methods_agree_on_the_sign": "no"}}, "about_the_edges": "Against the vacuum beside each face. The film's own edges are its last filled and first empty levels, wherever in the film they lie.", "the_undoped_film's_own_edges_eV": {"r²SCAN+rVV10": {"top": {"ionisation_energy": 7.13, "electron_affinity": 2.75}, "bottom": {"ionisation_energy": 7.14, "electron_affinity": 2.77}, "gap": 4.37}, "one-shot HSE06": {"top": {"ionisation_energy": 7.87, "electron_affinity": 2.24}, "bottom": {"ionisation_energy": 7.89, "electron_affinity": 2.26}, "gap": 5.63}}, "about_the_sites": "Coordinations are Hoppe's effective ones, with their weighted bond lengths, and charges are Bader's.", "with_the_dopants": {"in the top layer": {"search": "PET-MAD relaxed 183 starts, of which 2 left the phase, and r²SCAN+rVV10 relaxed 4. Of PET-MAD's starts, 9 came from the forms that like dopants or hosts take. The others ended +0.00, +0.00 and +0.08 (out of the phase) eV from this one.", "r²SCAN+rVV10_change_in_the_bonds_far_from_them_A": 0.01, "that_change_in_each_layer_from_the_top_A": [0.33, 0.18, 0.05, 0.02, 0.01, 0.01], "solution_energy_eV_per_Ge": {"r²SCAN+rVV10": 0.193, "r²SCAN": 0.15, "PBEsol": 0.097, "LDA": 0.189, "one-shot HSE06": 0.152, "methods_agree_on_the_sign": "yes"}, "change_from_the_undoped_film_in_the_top's_vacuum_over_the_bottom's_eV": {"r²SCAN+rVV10": -0.01, "r²SCAN": -0.01, "PBEsol": -0.01, "LDA": -0.02}, "the_film's_own_edges_eV": {"r²SCAN+rVV10": {"top": {"ionisation_energy": 6.96, "electron_affinity": 2.75}, "bottom": {"ionisation_energy": 6.99, "electron_affinity": 2.78}, "gap": 4.21}, "one-shot HSE06": {"top": {"ionisation_energy": 7.74, "electron_affinity": 2.24}, "bottom": {"ionisation_energy": 7.78, "electron_affinity": 2.27}, "gap": 5.51}}, "r²SCAN+rVV10_sites": [{"what": "Ge", "depth_under_the_top_layer_A": -0.05, "coordination": 4.0, "bond_A": 1.813, "bader_charge_e": 2.4}]}, "in the second layer": {"search": "PET-MAD relaxed 205 starts, of which 0 left the phase, and r²SCAN+rVV10 relaxed 3. Of PET-MAD's starts, 7 came from the forms that like dopants or hosts take. The others ended +0.00 and +0.03 eV from this one.", "r²SCAN+rVV10_change_in_the_bonds_far_from_them_A": 0.03, "that_change_in_each_layer_from_the_top_A": [0.37, 0.28, 0.16, 0.06, 0.02, 0.02], "solution_energy_eV_per_Ge": {"r²SCAN+rVV10": 0.186, "r²SCAN": 0.113, "PBEsol": 0.055, "LDA": 0.22, "one-shot HSE06": 0.062, "methods_agree_on_the_sign": "yes"}, "change_from_the_undoped_film_in_the_top's_vacuum_over_the_bottom's_eV": {"r²SCAN+rVV10": 0.1, "r²SCAN": 0.1, "PBEsol": 0.09, "LDA": 0.08}, "the_film's_own_edges_eV": {"r²SCAN+rVV10": {"top": {"ionisation_energy": 7.23, "electron_affinity": 2.9}, "bottom": {"ionisation_energy": 7.15, "electron_affinity": 2.82}, "gap": 4.33}, "one-shot HSE06": {"top": {"ionisation_energy": 7.97, "electron_affinity": 2.39}, "bottom": {"ionisation_energy": 7.89, "electron_affinity": 2.31}, "gap": 5.58}}, "r²SCAN+rVV10_sites": [{"what": "Ge", "depth_under_the_top_layer_A": 2.91, "coordination": 4.0, "bond_A": 1.802, "bader_charge_e": 2.46}]}, "in the middle": {"search": "PET-MAD relaxed 206 starts, of which 41 left the phase, and r²SCAN+rVV10 relaxed 3. Of PET-MAD's starts, 8 came from the forms that like dopants or hosts take. The others ended +0.00 and +0.00 eV from this one.", "r²SCAN+rVV10_change_in_the_bonds_far_from_them_A": 0.1, "that_change_in_each_layer_from_the_top_A": [0.05, 0.08, 0.18, 0.26, 0.21, 0.18], "solution_energy_eV_per_Ge": {"r²SCAN+rVV10": 0.154, "r²SCAN": 0.109, "PBEsol": 0.045, "LDA": 0.152, "one-shot HSE06": 0.104, "methods_agree_on_the_sign": "yes"}, "change_from_the_undoped_film_in_the_top's_vacuum_over_the_bottom's_eV": {"r²SCAN+rVV10": -0.03, "r²SCAN": -0.03, "PBEsol": -0.03, "LDA": -0.03}, "the_film's_own_edges_eV": {"r²SCAN+rVV10": {"top": {"ionisation_energy": 7.12, "electron_affinity": 2.99}, "bottom": {"ionisation_energy": 7.17, "electron_affinity": 3.04}, "gap": 4.13}, "one-shot HSE06": {"top": {"ionisation_energy": 7.87, "electron_affinity": 2.5}, "bottom": {"ionisation_energy": 7.92, "electron_affinity": 2.56}, "gap": 5.36}}, "r²SCAN+rVV10_sites": [{"what": "Ge", "depth_under_the_top_layer_A": 8.74, "coordination": 4.0, "bond_A": 1.805, "bader_charge_e": 2.46}]}}, "r²SCAN+rVV10_structure_with_the_dopants_in_the_middle": {"cell_A": [[7.159, 0.0, 0.0], [3.58, 6.297, 0.0], [0.0, 0.0, 30.4]], "fractional_positions": {"O": "0.1175 0.2739 0.7695; 0.6139 0.2741 0.7695; 0.1374 0.7270 0.7644; 0.6312 0.7389 0.7629; 0.7812 0.9496 0.7200; 0.2694 0.9501 0.7198; 0.8065 0.3914 0.7136; 0.3049 0.3936 0.7126; 0.4568 0.6092 0.6742; 0.9367 0.6093 0.6741; 0.4759 0.0491 0.6684; 0.9658 0.0684 0.6657; 0.1211 0.2757 0.6263; 0.6038 0.2765 0.6262; 0.1427 0.7178 0.6204; 0.6366 0.7281 0.6164; 0.8067 0.9436 0.5770; 0.2511 0.9437 0.5768; 0.8164 0.3686 0.5728; 0.2980 0.4046 0.5676; 0.9309 0.6061 0.5300; 0.4640 0.6054 0.5299; 0.4798 0.0421 0.5262; 0.9676 0.0648 0.5128; 0.5693 0.2786 0.4829; 0.1532 0.2792 0.4829; 0.1596 0.6816 0.4807; 0.6299 0.7404 0.4671; 0.2345 0.9478 0.4350; 0.8167 0.9468 0.4348; 0.8258 0.3479 0.4327; 0.3039 0.3959 0.4218; 0.9235 0.5983 0.3863; 0.4801 0.6028 0.3862; 0.4867 0.0249 0.3856; 0.9612 0.0736 0.3681; 0.5932 0.2689 0.3365; 0.1342 0.2615 0.3363; 0.1393 0.7144 0.3334; 0.6456 0.7270 0.3264; 0.2737 0.9238 0.2914; 0.8041 0.9421 0.2893; 0.8124 0.3689 0.2871; 0.2913 0.4057 0.2797; 0.4626 0.5935 0.2396; 0.9378 0.6075 0.2387; 0.4720 0.0545 0.2379; 0.0017 0.0505 0.2305", "Zr": "0.4613 0.5774 0.7430; 0.9633 0.5773 0.7430; 0.7966 0.9136 0.6469; 0.2903 0.9137 0.6468; 0.6248 0.2471 0.5497; 0.1293 0.2472 0.5496; 0.9673 0.5737 0.4548; 0.4599 0.5730 0.4547; 0.2932 0.9101 0.3592; 0.7945 0.9095 0.3577; 0.6099 0.2520 0.2647; 0.1296 0.2204 0.2625", "Hf": "0.9510 0.0967 0.7394; 0.4559 0.0867 0.7385; 0.2903 0.4203 0.6458; 0.7918 0.4174 0.6451; 0.6263 0.7476 0.5502; 0.1269 0.7471 0.5489; 0.4579 0.0857 0.4549; 0.7957 0.4075 0.3570; 0.2838 0.4174 0.3559; 0.1208 0.7527 0.2622; 0.6291 0.7449 0.2602", "Ge": "0.9593 0.0789 0.4534"}}, "run_times": ["a crystal's r²SCAN+rVV10 relaxation in VASP, with steps from PET-MAD, 2 runs (12 atoms): 246 to 473 s each on 16 vCPUs (AMD EPYC).", "a search of the faces with the learned potential PET-MAD, 2 runs (72 atoms): 333 to 535 s each on 16 vCPUs (AMD EPYC).", "a film's r²SCAN+rVV10 relaxation in VASP, with steps from PET-MAD, 23 runs (72 atoms): 877 to 2,355 s each on 16 vCPUs (AMD EPYC, Intel Xeon).", "a search of the dopants' sites with the learned potential PET-MAD, 6 runs (72 atoms): 212 to 355 s each on 32 vCPUs (AMD EPYC, Intel Xeon).", "a search of the dopants' sites with the learned potential PET-MAD, 6 runs (72 atoms): 83 to 195 s each on 8 vCPUs (AMD EPYC, Intel Xeon).", "a film's single points in VASP, in r²SCAN+rVV10, r²SCAN, PBEsol and the LDA, with Bader's charges by critic2, 4 runs (72 atoms): 1,402 to 1,676 s each on 16 vCPUs (AMD EPYC).", "a film's one-shot HSE06 single point in VASP, after one in r²SCAN+rVV10, 4 runs (72 atoms): 1,239 to 1,492 s each on 32 vCPUs (AMD EPYC).", "a crystal's single points in VASP, in r²SCAN+rVV10, r²SCAN, PBEsol and the LDA, with Bader's charges by critic2, 2 runs (6 to 12 atoms): 253 to 261 s each on 8 vCPUs (AMD EPYC).", "a crystal's one-shot HSE06 single point in VASP, after one in r²SCAN+rVV10, 3 runs (6 to 12 atoms): 135 to 313 s each on 8 vCPUs (AMD EPYC).", "a crystal's r²SCAN+rVV10 relaxation in VASP, with steps from PET-MAD (6 atoms): 334 s on 8 vCPUs (AMD EPYC).", "a crystal's single points in VASP, in r²SCAN+rVV10, r²SCAN, PBEsol and the LDA, with Bader's charges by critic2 (12 atoms): 176 s on 16 vCPUs (AMD EPYC)."]}